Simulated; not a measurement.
{"formula": "Cu2MoSe4", "space_group": "P-42m", "property": "band gap under pressure", "method": {"name": "r²SCAN+rVV10, from cells of slightly less and more volume with the shape and atoms relaxed, at 0 K", "program": "dft", "known_error": "In our tests of r²SCAN on nine mostly stiff crystals without moments, the gap's dE/d ln V was on average 1.0 eV from the measured one and its dE/dP 7 meV per GPa, though a soft crystal's error per GPa can be many times that."}, "notes": ["Its molecules, chains or layers are only weakly bound to one another, so the modulus, and any slope per GPa, is rough.", "The remaining notes are on the crystal's structure and ground state.", "r²SCAN+rVV10 puts Cu's and Ag's filled d levels too high, so such a compound's gap is typically 0.6 to 1.1 eV too narrow, and can close."], "caution": "Some of these results are doubtful; see the notes after them.", "values": {"gap_slope_with_pressure_meV_per_GPa": -87.9, "gap_slope_with_log_volume_eV": 2.07, "least_direct_gap_slope_with_log_volume_eV": -0.39, "hydrostatic_bulk_modulus_GPa": 23.6}, "structure": {"cell": {"a": 5.497, "c": 5.48}, "sites": [["Cu", "2e", 0.5, 0, 0], ["Mo", "1a", 0, 0, 0], ["Se", "4n", 0.2441, 0.2441, 0.2566]], "relaxed_in": "r²SCAN+rVV10", "starting_structure": "a calculated one from the Alexandria database"}, "ground_state": {"method": "r²SCAN+rVV10", "program": "dft", "energy_above_hull_meV_per_atom": 45, "band_gap_eV": 0.83, "magnetic_order": "none"}, "notes_on_the_results": {"notes": ["With 2% less and more volume (steps of 0.02 in ln V), and the shape and atoms relaxed, the pressure changes by +0.51 and −0.43 GPa, which is a bulk modulus of 23.6 GPa. Each 1% of volume changes a by 0.15% and c by 0.70%.", "The r²SCAN+rVV10 gap changes by −44 meV when squeezed and by +39 meV when stretched, so dE/d ln V is 2.07 eV and dE/dP is −87.9 meV per GPa.", "The least direct gap changes by +10 meV when squeezed and by −6 meV when stretched, so its dE/d ln V is −0.39 eV and its dE/dP is 16.6 meV per GPa.", "A slope of under 1 eV in the volume is within the method's error, so even its sign is unsure.", "The remaining notes are on the crystal's structure and ground state.", "Another structure of this formula, one built by analogy with a form of Cu₂WSe₄, in space group I-42m, lies 8 meV per atom below the crystal."]}, "run_times": {"this_property": ["r²SCAN+rVV10 relaxation in a fixed cell, 5 runs (7 atoms, 250 k-points): from 6 s (1 step) to 11 s (4 steps) on 16 vCPUs, summing to 43 s.", "r²SCAN+rVV10 single point with band energies, 3 runs (7 atoms, 128 k-points): from 18 s (bands at 35 k-points) to 19 s (bands at 34 k-points) on 4 vCPUs (Intel Xeon), summing to 56 s.", "Together these used 15 vCPU-minutes."]}}